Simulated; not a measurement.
{"property": "core-level binding energies and their shifts (XPS)", "surface": "bare C54-TiSi₂(001)", "species": "CCTBA (dicobalt hexacarbonyl tert-butylacetylene), adsorbed whole. 4 of its O are each bonded to 1 Ti of the surface; 1 of its C is bonded to 1 Ti of the surface; 4 of its C are each bonded to 2 Si and 1 Ti of the surface; 2 of its Co are each bonded to 1 Si of the surface; 1 of its H is bonded to 1 Ti of the surface. Within the adsorbate 1 Co–Co bond opened.", "structure_from": "r²SCAN+rVV10 in our DFT code relaxed it, after a search with a learned potential. It's the lowest structure found in which the adsorbate stays whole, and its reactions, which may lead lower, weren't searched for. In that functional it lies at -4.92 eV from the clean slab and the free adsorbate.", "series": ["Core levels after adsorption of CCTBA on bare silicides and aluminides, changing the compound"], "slab": "The slab was cut from the bulk crystal, with 4 atomic layers. The lowest 2 are held at the bulk's places. Here its cell has 32 Ti, 64 Si, 12 C, 2 Co, 6 O and 10 H in all, on 1.57 nm², which makes 0.64 of the added species per nm². This four-layer slab takes a slight (2×1) distortion, which is calculated and not a measured one. The clean face is metastable, as a rearranged form of a slab of 96 atoms lies about 1.1 eV lower in r²SCAN+rVV10.", "definition": "A binding energy is the energy that takes one electron out of that atom's core shell, with the other electrons relaxed and the nuclei held, as in the main line of an X-ray photoelectron spectrum (XPS). It counts from the Fermi level. For a shift from a gas, the clean face's work function is added. A shift is this line less the other, so that a positive one is a higher binding energy. Its initial-state part is the change in the depth of the shell's Kohn–Sham level without a hole, and its final-state part is the rest, which is negative where the hole is better screened. Satellites, multiplets and vibrations are left out.", "method": "Plane-wave PAW DFT in VASP 6.6.1, in r²SCAN, RPBE and PBEsol, all on that one structure, with a cutoff of 450 eV, real-space projectors, Gaussian smearing of 0.15 eV, a Γ-centred 3×3 mesh, and the Coulomb kernel cut off across the vacuum. The PAW files are Ti_sv, Si_GW, C, Co, O and H. Each energy is the difference of two self-consistent total energies, with and without the hole (ΔSCF). The hole is spherical and has no spin, and the rest of the core is frozen. The runs have no spin. The electron goes to the Fermi level. Our own classical correction, for a charge and its mirror image with the calculated dipole, takes out the repulsion of the hole's periodic images. Charges are Bader's, from critic2, and count the hole's own. They're only a rough guide to a shift, since a hole makes its atom's basin swell, and the border between two atoms of one element moves easily. So a species' gain of Bader electrons overstates what the hole draws from the slab, most of all where its atom is bonded to the surface. A bond here is a distance within about 0.4 Å of the sum of two covalent radii.", "scale": "The calculation gives only differences, so each functional is made to match one measured line of each element, which no shift depends on: Co 2p3/2 at 778.06 eV from the Fermi level in CoTe₂ (as given by Shelke et al., 2025); O 1s at 539.9 eV in H2O gas (as given by Ozaki et al., 2016); C 1s at 290.84 eV in CH4 gas (as given by Wang and Chong, 2025); Si 2p3/2 at 107.1 eV in SiH4 gas (our estimate from the 107.3 eV that Ozaki et al., 2016 give for Si 2p, which we take for the doublet's centre); Ti 2p3/2 at 453.8 eV from the Fermi level in titanium (as given by the X-Ray Data Booklet).", "known_errors": "Our lab check was on faces of metals, clean and with atoms or small molecules. r²SCAN missed 19 measured shifts of the substrate's own top atoms by 0.07 eV on average, or 20% of their mean size (RPBE by 0.06 eV and PBEsol by 0.06 eV), and by 0.1 at most, and had the right sign in 15 of the 15 of 0.2 eV or more. It missed 34 binding energies by 0.20 eV on average, or 0.05% (RPBE by 0.26 eV and PBEsol by 0.27 eV), and by 0.7 at most. In a change of those from one species or surface to another it missed by 0.29 eV, or 23% of the changes' mean size. That met our own marks. It had no case like this one, with such a species on this sort of substrate, so these values' errors may be larger. A transition metal's own line in a compound is less sure: r²SCAN missed 6 measured shifts of Ti, Cr, Fe and Co between gases by 0.45 eV on average, or 18% (HSE06 by 0.30 eV). The scale of Co and Ti is set in a metallic crystal, and carries over to other materials less well. On such scales r²SCAN's binding energies of gases were off from measurements by -0.1 to +0.1 eV for Sn, -1.2 to -0.3 eV for Ti, -1.1 to -0.3 eV for Cr, +0.3 to +0.4 eV for Fe and +0.2 to +0.9 eV for Co (at most 0.3%), and no other element was tested. A distance between such a line and another element's has that error too, and shifts between like compounds should be surer. On the molecules by which we chose the PAW files, r²SCAN's shifts differed on average from those of all-electron PySCF, whose whole core relaxes, by 0.04 eV for Co (5%; 2 molecules; 0.17 eV in the final-state part alone), 0.03 eV for O (2%; 8 molecules; 0.05 eV in the final-state part alone), 0.05 eV for C (1%; 10 molecules; 0.03 eV in the final-state part alone), 0.18 eV for Si (7%; 6 molecules; 0.11 eV in the final-state part alone) and 0.09 eV for Ti (3%; 3 molecules; 0.10 eV in the final-state part alone). In tests on Al, Cu or Ru, a line moved by 0.02 eV on average and 0.07 at most with the holes twice as far apart, at the same coverage (6 holes, in PBEsol); by 0.01 eV on average and 0.02 at most with a finer k-mesh (6 holes, in PBEsol); by 0.04 eV on average and 0.14 at most with a cutoff of 600 eV and exact projectors (6 holes, in r²SCAN). At the top of a tall species the holes' distance moved one by 0.11 eV. No thicker slab of a metal was tested. No shift of a surface species from a free molecule was checked against measurements, and such a one also has the error of the face's vacuum level. The lines are for this coverage, and include the field of the species in the other cells. In three PBEsol tests outside metals, a quarter of the coverage moved a line by 0.14 to 0.37 eV, or 14 to 27% of the species' change to the vacuum level. A line also depends on its structure: bonds 0.02 Å shorter moved one molecule's Hf 4f by 0.22 eV.", "doubts_on_the_structure": ["It counts as whole, but has 1 Co–Co bond stretched by over 18%, and so has gone part of the way to a reaction."], "not_calculated": "The lines of 5 further sorts of atom in or beside the species.", "substrate": {"about": "Its own lines are of a hole in a supercell of 108 atoms of the bulk crystal, at the slab's calculated lattice. The scales' crystals have lattices of their own, so even a pure metal's line can differ a little from the one that sets its scale.", "binding_energy_eV": {"Ti 2p3/2": {"r²SCAN": 453.35, "RPBE": 453.39, "PBEsol": 453.36}, "Si 2p3/2": {"r²SCAN": 98.97, "RPBE": 99.08, "PBEsol": 99.16}}, "clean_face's_work_function_eV": {"r²SCAN": 3.76, "RPBE": 3.66, "PBEsol": 3.84}, "work_function_with_the_species_in_r²SCAN_eV": 4.51}, "lines": [{"line": "Co 2p3/2", "atom": "Co1", "which_is": "Co in CCTBA, bonded to 5 C, and to Si of the surface", "atoms_like_it_with_itself": 2, "bond_lengths_ang": {"C": [1.76, 1.95, 1.96, 1.97, 2.03], "surface Si": [2.36]}, "height_over_the_clean_face's_outermost_heavy_atom_ang": 2.1, "binding_energy_eV": {"r²SCAN": 779.25, "RPBE": 779.27, "PBEsol": 779.27}, "shifts": [{"from": "free CCTBA's Co bonded to 5 C and Co", "eV": {"r²SCAN": -3.86, "RPBE": -3.8, "PBEsol": -3.74}, "initial-state_part_in_r²SCAN_eV": -1.43, "final-state_part_in_r²SCAN_eV": -2.43}], "in_r²SCAN": {"bader_charge_without_and_with_the_hole_e": [0.53, 0.37], "species'_gain_of_bader_electrons_with_the_hole": 0.98, "range_of_the_like_atoms'_initial-state_shifts_from_this_one_eV": [0.0, 0.14], "correction_for_the_hole's_images_already_included_eV": 0.0}}, {"line": "O 1s", "atom": "O2", "which_is": "O in CCTBA, bonded to C, and to Ti of the surface", "atoms_like_it_with_itself": 4, "bond_lengths_ang": {"C": [1.32], "surface Ti": [1.95]}, "height_over_the_clean_face's_outermost_heavy_atom_ang": 1.9, "binding_energy_eV": {"r²SCAN": 530.69, "RPBE": 530.7, "PBEsol": 530.86}, "shifts": [{"from": "free CCTBA's O bonded to C", "eV": {"r²SCAN": -5.06, "RPBE": -4.95, "PBEsol": -4.84}, "initial-state_part_in_r²SCAN_eV": -2.11, "final-state_part_in_r²SCAN_eV": -2.95}], "in_r²SCAN": {"bader_charge_without_and_with_the_hole_e": [-1.13, -0.74], "species'_gain_of_bader_electrons_with_the_hole": 0.87, "range_of_the_like_atoms'_initial-state_shifts_from_this_one_eV": [-0.12, 0.1], "correction_for_the_hole's_images_already_included_eV": 0.0}}, {"line": "C 1s", "atom": "C3", "which_is": "C in CCTBA, bonded to O and Co, and to 2 Si and Ti of the surface", "atoms_like_it_with_itself": 4, "bond_lengths_ang": {"O": [1.32], "Co": [1.91], "surface Si": [1.93, 2.12], "surface Ti": [2.18]}, "height_over_the_clean_face's_outermost_heavy_atom_ang": 1.4, "binding_energy_eV": {"r²SCAN": 284.52, "RPBE": 284.55, "PBEsol": 284.76}, "shifts": [{"from": "free CCTBA's C bonded to O and Co (the mean of 6 such atoms, at 293.23 eV in r²SCAN, which lie from 293.15 to 293.38)", "eV": {"r²SCAN": -4.95, "RPBE": -4.68, "PBEsol": -4.64}, "initial-state_part_in_r²SCAN_eV": -1.53, "final-state_part_in_r²SCAN_eV": -3.42}], "in_r²SCAN": {"bader_charge_without_and_with_the_hole_e": [-0.51, -0.97], "species'_gain_of_bader_electrons_with_the_hole": 0.97, "range_of_the_like_atoms'_initial-state_shifts_from_this_one_eV": [-0.15, 0.15], "correction_for_the_hole's_images_already_included_eV": 0.0}}, {"line": "C 1s", "atom": "C4", "which_is": "C in CCTBA, bonded to H, C and 2 Co, and to Ti of the surface", "atoms_like_it_with_itself": 1, "bond_lengths_ang": {"H": [1.13], "C": [1.35], "Co": [1.96, 1.98], "surface Ti": [2.04]}, "height_over_the_clean_face's_outermost_heavy_atom_ang": 2.0, "binding_energy_eV": {"r²SCAN": 283.51, "RPBE": 283.57, "PBEsol": 283.74}, "shifts": [{"from": "free CCTBA's C bonded to H, C and 2 Co", "eV": {"r²SCAN": -2.92, "RPBE": -2.86, "PBEsol": -2.79}, "initial-state_part_in_r²SCAN_eV": -0.95, "final-state_part_in_r²SCAN_eV": -1.97}], "in_r²SCAN": {"bader_charge_without_and_with_the_hole_e": [-0.82, -1.43], "species'_gain_of_bader_electrons_with_the_hole": 0.87, "correction_for_the_hole's_images_already_included_eV": 0.0}}, {"line": "O 1s", "atom": "O5", "which_is": "O in CCTBA, bonded to C", "atoms_like_it_with_itself": 2, "bond_lengths_ang": {"C": [1.14]}, "height_over_the_clean_face's_outermost_heavy_atom_ang": 4.3, "doubt": "The hole draws much of an electron from the slab, although it lies over 4 Å above the surface. That state may be weak in a spectrum, whose main line would then lie higher.", "binding_energy_eV": {"r²SCAN": 532.85, "RPBE": 532.73, "PBEsol": 532.81}, "shifts": [{"from": "free CCTBA's O bonded to C", "eV": {"r²SCAN": -2.91, "RPBE": -2.92, "PBEsol": -2.89}, "initial-state_part_in_r²SCAN_eV": -0.88, "final-state_part_in_r²SCAN_eV": -2.03}], "in_r²SCAN": {"bader_charge_without_and_with_the_hole_e": [-1.14, -0.72], "species'_gain_of_bader_electrons_with_the_hole": 0.92, "range_of_the_like_atoms'_initial-state_shifts_from_this_one_eV": [0.0, 0.06], "correction_for_the_hole's_images_already_included_eV": -0.02}}, {"line": "C 1s", "atom": "C6", "which_is": "C in CCTBA, bonded to 2 C and 2 Co", "atoms_like_it_with_itself": 1, "bond_lengths_ang": {"C": [1.35, 1.51], "Co": [2.03, 2.08]}, "height_over_the_clean_face's_outermost_heavy_atom_ang": 3.3, "binding_energy_eV": {"r²SCAN": 283.6, "RPBE": 283.65, "PBEsol": 283.88}, "shifts": [{"from": "free CCTBA's C bonded to 2 C and 2 Co", "eV": {"r²SCAN": -2.97, "RPBE": -2.92, "PBEsol": -2.84}, "initial-state_part_in_r²SCAN_eV": -0.65, "final-state_part_in_r²SCAN_eV": -2.32}], "in_r²SCAN": {"bader_charge_without_and_with_the_hole_e": [-0.15, -1.19], "species'_gain_of_bader_electrons_with_the_hole": 0.92, "correction_for_the_hole's_images_already_included_eV": -0.01}}, {"line": "C 1s", "atom": "C7", "which_is": "C in CCTBA, bonded to O and Co", "atoms_like_it_with_itself": 2, "bond_lengths_ang": {"O": [1.14], "Co": [1.76]}, "height_over_the_clean_face's_outermost_heavy_atom_ang": 3.5, "binding_energy_eV": {"r²SCAN": 286.17, "RPBE": 285.95, "PBEsol": 286.16}, "shifts": [{"from": "free CCTBA's C bonded to O and Co (the mean of 6 such atoms, at 293.23 eV in r²SCAN, which lie from 293.15 to 293.38)", "eV": {"r²SCAN": -3.3, "RPBE": -3.28, "PBEsol": -3.23}, "initial-state_part_in_r²SCAN_eV": -0.97, "final-state_part_in_r²SCAN_eV": -2.33}], "in_r²SCAN": {"bader_charge_without_and_with_the_hole_e": [1.04, 0.38], "species'_gain_of_bader_electrons_with_the_hole": 0.97, "range_of_the_like_atoms'_initial-state_shifts_from_this_one_eV": [0.0, 0.09], "correction_for_the_hole's_images_already_included_eV": 0.0}}, {"line": "C 1s", "atom": "C8", "which_is": "C in CCTBA, bonded to 4 C", "atoms_like_it_with_itself": 1, "bond_lengths_ang": {"C": [1.51, 1.53, 1.54, 1.54]}, "height_over_the_clean_face's_outermost_heavy_atom_ang": 4.6, "doubt": "The hole draws much of an electron from the slab, although it lies over 4 Å above the surface. That state may be weak in a spectrum, whose main line would then lie higher.", "binding_energy_eV": {"r²SCAN": 285.19, "RPBE": 285.23, "PBEsol": 285.3}, "shifts": [{"from": "free CCTBA's C bonded to 4 C", "eV": {"r²SCAN": -2.24, "RPBE": -2.21, "PBEsol": -2.17}, "initial-state_part_in_r²SCAN_eV": -0.77, "final-state_part_in_r²SCAN_eV": -1.47}], "in_r²SCAN": {"bader_charge_without_and_with_the_hole_e": [0.12, -0.98], "species'_gain_of_bader_electrons_with_the_hole": 0.8, "correction_for_the_hole's_images_already_included_eV": -0.12}}, {"line": "Si 2p3/2", "atom": "Si9", "which_is": "surface Si bonded to Si and 4 Ti, and to 2 C and Co of the species", "atoms_like_it_with_itself": 1, "bond_lengths_ang": {"Si": [2.54], "Ti": [2.58, 2.65, 2.75, 2.96], "species C": [2.01, 2.14], "species Co": [2.36]}, "height_over_the_clean_face's_outermost_heavy_atom_ang": 0.0, "binding_energy_eV": {"r²SCAN": 99.67, "RPBE": 99.74, "PBEsol": 99.81}, "shifts": [{"from": "the substrate's own line", "eV": {"r²SCAN": 0.7, "RPBE": 0.66, "PBEsol": 0.65}, "initial-state_part_in_r²SCAN_eV": 0.59, "final-state_part_in_r²SCAN_eV": 0.11}], "in_r²SCAN": {"bader_charge_without_and_with_the_hole_e": [0.55, -0.33], "correction_for_the_hole's_images_already_included_eV": 0.0}}, {"line": "Ti 2p3/2", "atom": "Ti10", "which_is": "surface Ti bonded to 7 Si, and to O and C of the species", "atoms_like_it_with_itself": 2, "bond_lengths_ang": {"Si": "2.56 to 2.95", "species O": [1.95], "species C": [2.18]}, "height_over_the_clean_face's_outermost_heavy_atom_ang": 0.0, "binding_energy_eV": {"r²SCAN": 454.01, "RPBE": 454.01, "PBEsol": 453.97}, "shifts": [{"from": "the substrate's own line", "eV": {"r²SCAN": 0.66, "RPBE": 0.62, "PBEsol": 0.61}, "initial-state_part_in_r²SCAN_eV": 0.9, "final-state_part_in_r²SCAN_eV": -0.24}], "in_r²SCAN": {"bader_charge_without_and_with_the_hole_e": [1.43, 1.02], "range_of_the_like_atoms'_initial-state_shifts_from_this_one_eV": [0.0, 0.11], "correction_for_the_hole's_images_already_included_eV": 0.0}}, {"line": "Si 2p3/2", "atom": "Si11", "which_is": "surface Si bonded to 4 Ti and 2 Si, and to 2 C and Co of the species", "atoms_like_it_with_itself": 1, "bond_lengths_ang": {"Ti": [2.58, 2.65, 2.73, 2.9], "Si": [2.6, 2.61], "species C": [2.12, 2.18], "species Co": [2.35]}, "height_over_the_clean_face's_outermost_heavy_atom_ang": 0.0, "binding_energy_eV": {"r²SCAN": 99.68, "RPBE": 99.74, "PBEsol": 99.82}, "shifts": [{"from": "the substrate's own line", "eV": {"r²SCAN": 0.7, "RPBE": 0.66, "PBEsol": 0.66}, "initial-state_part_in_r²SCAN_eV": 0.64, "final-state_part_in_r²SCAN_eV": 0.06}], "in_r²SCAN": {"bader_charge_without_and_with_the_hole_e": [0.33, -0.46], "correction_for_the_hole's_images_already_included_eV": 0.0}}, {"line": "Ti 2p3/2", "atom": "Ti12", "which_is": "surface Ti bonded to H and 8 Si, and to C of the species", "atoms_like_it_with_itself": 1, "bond_lengths_ang": {"H": [2.07], "Si": "2.55 to 2.96", "species C": [2.04]}, "height_over_the_clean_face's_outermost_heavy_atom_ang": 0.0, "binding_energy_eV": {"r²SCAN": 453.75, "RPBE": 453.77, "PBEsol": 453.75}, "shifts": [{"from": "the substrate's own line", "eV": {"r²SCAN": 0.4, "RPBE": 0.38, "PBEsol": 0.38}, "initial-state_part_in_r²SCAN_eV": 0.53, "final-state_part_in_r²SCAN_eV": -0.13}], "in_r²SCAN": {"bader_charge_without_and_with_the_hole_e": [1.32, 0.9], "correction_for_the_hole's_images_already_included_eV": 0.0}}], "agreement_of_the_functionals": {"shifts_whose_sign_they_agree_on": 12, "shifts_whose_sign_they_disagree_on": 0, "their_mean_span": "0.10 eV, or 4% of the shifts' mean size"}, "clean_face's_top_atoms'_binding_energies_in_r²SCAN_eV": ["Si bonded to 2 Si and 4 Ti, 0.1 Å deep: 99.04", "Ti bonded to 8 Si, 0.1 Å deep: 453.74", "Ti bonded to 10 Si, 2.2 Å deep: 453.35", "Ti bonded to 10 Si, 2.1 Å deep: 453.68", "Si bonded to 2 Si and 5 Ti, 2.2 Å deep: 99.11"], "structure": {"about": "In Å, with z along the outward normal. The atoms with lines are numbered, and the rest of the species and the slab's nearest atoms follow.", "cell_ang": [[12.547, 0.0, 0.0], [-1.763, 12.492, 0.0], [0.0, 0.0, 24.0]], "atoms": ["Co1 0.00 0.00 0.00", "O2 2.49 3.95 -0.28", "C3 2.36 2.73 -0.78", "C4 1.89 -0.52 -0.16", "O5 -1.85 0.58 2.15", "C6 1.70 -0.08 1.11", "C7 -1.11 0.36 1.31", "C8 1.92 -0.68 2.47", "Si9 -1.08 0.11 -2.10", "Ti10 2.75 4.37 -2.17", "Si11 3.72 1.81 -2.12", "Ti12 1.83 -0.39 -2.19", "C 3.39 -1.10 2.61", "C 1.05 -1.94 2.59", "C 1.55 0.30 3.59", "Co 2.99 1.11 0.00", "C 3.64 1.99 1.37", "O 4.09 2.59 2.23", "C 4.74 0.59 -0.64", "O 5.88 0.97 -0.14", "C -1.07 -1.50 -0.69", "O -2.17 -1.94 -0.15", "C -0.45 1.64 -0.94", "O -1.24 2.57 -0.38", "H 3.54 -1.60 3.57", "H 4.06 -0.24 2.57", "H 3.67 -1.79 1.81", "H 1.29 -2.66 1.79", "H 1.23 -2.43 3.55", "H -0.02 -1.71 2.52", "H 2.16 1.20 3.54", "H 0.50 0.60 3.52", "H 1.71 -0.16 4.56", "H 2.28 -1.52 -0.51", "Ti -1.93 2.72 -2.15", "Si 1.01 2.18 -2.05", "Ti 6.32 1.26 -2.05", "Ti -2.76 -1.93 -2.05", "Si -0.05 -2.50 -2.08", "Si 4.59 -0.83 -2.08", "Si 2.69 -3.08 -2.20", "Si -3.58 0.53 -2.26", "Si 2.30 -1.69 -4.33", "Si 3.16 3.06 -4.33", "Si 1.27 1.00 -4.28", "Ti 4.00 0.45 -4.29", "Ti -0.44 -1.11 -4.28", "Si 2.20 5.70 -4.33", "Si 5.47 3.75 -2.26", "Si -1.33 1.47 -4.34", "Si 4.42 6.61 -2.26", "Si 1.81 7.01 -2.19", "Si -0.11 5.06 -2.28", "Si 5.80 2.52 -4.34", "Si -3.17 -0.62 -4.34", "Ti 4.92 5.16 -4.32", "Ti 0.44 3.58 -4.25", "Si 7.07 -1.29 -2.26"]}, "run_times": ["the ground state of a slab in VASP, in PBEsol and then RPBE and then r²SCAN (126 atoms): 3,440 s on 16 vCPUs (Intel Xeon).", "a core hole of a slab in VASP, in PBEsol and then RPBE and then r²SCAN, 12 runs (126 atoms): 3,758 to 5,722 s each on 16 vCPUs (AMD EPYC, Intel Xeon)."]}